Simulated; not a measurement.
{"formula": "C7H9NO", "space_group": "P2_1/c", "property": "effective masses", "method": {"name": "r²SCAN+rVV10 without spin–orbit coupling or phonons, as the bare bands' conductivity masses, averaged over each edge's carriers at 300 K", "program": "The DFT code and BoltzTraP2 26.3.1", "known_error": "We have no test on crystals of molecules, whose masses depend strongly on the functional, and whose real carriers often hop as small polarons."}, "notes": ["A carrier's mass is the harmonic mean over directions.", "The distance to the next band is the least at one k-point, among the states within 0.1 eV of the edge.", "The remaining notes are on the crystal's structure and ground state.", "In a crystal of molecules, the gap in r²SCAN+rVV10 was typically 35 to 45% narrower than by G₀W₀ in our tests."], "structure": {"cell": {"a": 4.403, "b": 10.318, "c": 14.142, "beta": 92.68}, "sites": [["C", "4e", 0.0289, 0.1745, 0.4419], ["C", "4e", 0.0738, 0.6173, 0.2299], ["C", "4e", 0.1271, 0.697, 0.1531], ["C", "4e", 0.2172, 0.6385, 0.3186], ["C", "4e", 0.329, 0.6991, 0.6666], ["C", "4e", 0.4184, 0.742, 0.3304], ["C", "4e", 0.4726, 0.6768, 0.7548], ["H", "4e", -0.0334, 0.5071, 0.3906], ["H", "4e", 0.0872, 0.0379, 0.2793], ["H", "4e", 0.1348, 0.6565, 0.0037], ["H", "4e", 0.1619, 0.2593, 0.4647], ["H", "4e", 0.183, 0.0918, 0.4398], ["H", "4e", 0.2085, 0.5945, 0.4587], ["H", "4e", 0.3713, 0.096, 0.7356], ["H", "4e", 0.4454, 0.0596, 0.8971], ["H", "4e", 0.4657, 0.2412, 0.6013], ["O", "4e", 0.3736, 0.6198, 0.5909], ["N", "4e", 0.1731, 0.5517, 0.3942]], "relaxed_in": "r²SCAN+rVV10", "starting_structure": "a measured one from the Crystallography Open Database"}, "values": {"electron_mass_mₑ": 2.8, "electron_masses_by_direction_mₑ": {"at 17° from the normal to the bc plane": 2.0, "at 17° from c": 2.9, "along b": 4.2}, "electron_density_of_states_mass_mₑ": 2.7, "effective_density_of_conduction_states_at_300_K_per_cm3": 1.1e+20, "conduction_bottom_at": "Γ", "distance_to_the_next_conduction_band_eV": 0.0, "hole_mass_mₑ": 2.6, "hole_masses_by_direction_mₑ": {"along b": 1.8, "at 7° from the normal to the bc plane": 3.0, "at 7° from c": 4.0}, "hole_density_of_states_mass_mₑ": 2.5, "effective_density_of_valence_states_at_300_K_per_cm3": 9.9e+19, "valence_top_at": "Γ", "distance_to_the_next_valence_band_eV": 0.0}, "ground_state": {"method": "r²SCAN+rVV10", "program": "dft", "energy_above_hull_meV_per_atom": 129, "magnetic_order": "none"}, "run_times": {"this_property": ["r²SCAN+rVV10 single point with band energies, 6 runs (72 atoms, 16 k-points): from 14 s (bands at 5 k-points) to 55 s (bands at 320 k-points) on 16 vCPUs (Intel Xeon), summing to 3.9 min.", "BoltzTraP2, band interpolation and Boltzmann transport (72 atoms, 8 bands, 364 irreducible k-points): 11 s on 4 vCPUs (AMD EPYC).", "Together these used 62 vCPU-minutes."]}}